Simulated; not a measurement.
{"formula": "C16H20N10O4S2Zn", "space_group": "P-1", "property": "spin–orbit splittings at the band edges", "method": {"name": "r²SCAN with spin–orbit coupling", "program": "dft", "known_error": "In our tests on 11 semiconductors with no atom heavier than tellurium, r²SCAN's split-off energies were typically 5% under the measured ones (in Carrier and Wei, arXiv:cond-mat/0403409), while its gaps are usually too narrow, and its spin splittings have had only one test against measurement (Sakano et al., arXiv:1205.3005)."}, "notes": ["The bands, and so the gap, were made self-consistent with spin–orbit coupling, with no atom moved.", "The crystal has an inversion, which with time reversal keeps every level twofold, so no band's spins are split.", "Coordinates of k are in the reciprocal axes of the conventional cell.", "The remaining notes are on the crystal's structure and ground state.", "In a crystal of molecules, the gap in r²SCAN+rVV10 was typically 35 to 45% narrower than by G₀W₀ in our tests."], "values": {"r²SCAN_gap_without_the_coupling_eV": 2.89, "r²SCAN_gap_with_the_coupling_eV": 2.89, "valence_top_at": "zone-boundary point k = (0, 0, 0.5)", "conduction_bottom_at": "zone-boundary point k = (0, 0, 0.5)", "valence_spin_splitting_meV": 0, "valence_spin_splitting_coefficient_α_eV_Å": 0, "conduction_spin_splitting_meV": 0, "conduction_spin_splitting_coefficient_α_eV_Å": 0}, "structure": {"cell": {"a": 6.502, "b": 9.122, "c": 10.105, "alpha": 67.22, "beta": 80.35, "gamma": 73.49}, "sites": [["Zn", "1a", 0, 0, 0], ["C", "2i", 0.0701, 0.2105, 0.3417], ["C", "2i", 0.1058, 0.7157, 0.2946], ["C", "2i", 0.1969, 0.6251, 0.4257], ["C", "2i", 0.2662, 0.2767, 0.9294], ["C", "2i", 0.3141, 0.8992, 0.2384], ["C", "2i", 0.3482, 0.6773, 0.4654], ["C", "2i", 0.4135, 0.8159, 0.3682], ["C", "2i", 0.4224, 0.1231, 0.603], ["O", "2i", 0.0742, 0.8464, 0.6738], ["O", "2i", 0.242, 0.8555, 0.8952], ["N", "2i", 0.1221, 0.3463, 0.2459], ["N", "2i", 0.1603, 0.853, 0.2027], ["N", "2i", 0.1813, 0.1325, 0.4629], ["N", "2i", 0.188, 0.1674, 0.951], ["N", "2i", 0.3316, 0.1967, 0.483], ["H", "2i", 0.0162, 0.3201, 0.7387], ["H", "2i", 0.0459, 0.4036, 0.1539], ["H", "2i", 0.1493, 0.5144, 0.4964], ["H", "2i", 0.1409, 0.0288, 0.5395], ["H", "2i", 0.1829, 0.8238, 0.8297], ["H", "2i", 0.2514, 0.3788, 0.2582], ["H", "2i", 0.3354, 0.7579, 0.958], ["H", "2i", 0.3596, 1.0079, 0.1605], ["H", "2i", 0.3801, 0.0148, 0.6862], ["H", "2i", 0.4153, 0.6129, 0.5695], ["S", "2i", 0.3725, 0.4286, 0.9009]], "relaxed_in": "r²SCAN+rVV10", "starting_structure": "a measured one from the Crystallography Open Database"}, "ground_state": {"method": "r²SCAN+rVV10", "program": "dft", "energy_above_hull_meV_per_atom": 201, "magnetic_order": "none"}, "notes_on_the_results": {"notes": ["Without the coupling, neither edge is a threefold level that lies clear of the other bands, so no split-off energy is given.", "The remaining notes are on the crystal's structure and ground state.", "Its volume ends 5% smaller than in the measured structure from which it began. The calculation leaves out thermal and zero-point expansion."]}, "run_times": {"this_property": ["r²SCAN single point, 2 runs (53 atoms): 8 s (24 k-points) and 16 s (72 k-points) on 16 vCPUs (AMD EPYC).", "r²SCAN single point with band energies, 2 runs (53 atoms, 24 k-points): 7 s (bands at 7 k-points) and 15 s (bands at 91 k-points) on 16 vCPUs (AMD EPYC).", "r²SCAN+SOC single point with band energies (53 atoms, 24 k-points, with a search for the band edges over many further k-points): 31 s on 16 vCPUs (AMD EPYC).", "Together these used 21 vCPU-minutes."]}}